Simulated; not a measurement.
{"material": "amorphous Hf₇₂Si₂₈ oxynitride with 18% N", "family": "amorphous high-κ oxides", "design": {"base": "Hf", "second": "Si", "second_percent": 28, "third": null, "third_percent": 0, "fourth": null, "fourth_percent": 0, "nitrogen": 18}, "nominal_atomic_percent": {"Hf": 25.4, "N": 11.65, "O": 53.07, "Si": 9.88}, "method": "The learned potential PET-MAD-S 1.6 cooled 6 melts of about 102 atoms (starting temperature 4200 to 4500 K) at 92 to 98 K/ps, with its pressure corrected to DFT's, to 45% of their starting temperature, and then to 300 K in a few ps. r²SCAN+rVV10 then relaxed each glass's atoms and volume at 0 K. Springs kept the hot anions from pairing. So fast a quench leaves more disorder than a real glass has, and the composition may really crystallise or unmix. VASP then calculated the cells in r²SCAN+rVV10 at one k-point, without spin. A cell counts as relaxed if no force is over 0.15 eV/Å. A learned potential proposes how the ions follow a strain or a field, and directions in which it slides are pinned. That can leave one cell's modulus a fifth too high. The moduli are Voigt's averages, an upper bound. Neighbours are counted within 1.32 times the cation's usual distance to its three nearest anions, and their means are over the cations. The mean bond length averages each kind of bond's median. The formation energy is from the elements' crystals and molecules, whose runs had their own cutoff and k-meshes, with no correction. The electrons' responses are plain r²SCAN's. The spectrum is of independent electrons on a finer mesh, with the empty bands raised by HSE06's shift. Tauc's line is fitted where α is 30,000 to 200,000 per cm, and no gap is given where it ends well below the cells' lowest transitions. The index is at 633 nm, from ε∞ in a finite field, with that spectrum's dispersion.", "check_against_measurements": {"summary": "Against measurements on dense films and bulk glasses of oxides and oxynitrides, this method's mean error, and its root-mean-square error in a change, were: density 1% low and 5% (45 cases); Young's modulus 18% low and 21% (29 cases); index 1% high and 3% (34 cases); dielectric constant κ 3% low and 37% (76 cases); Tauc gap 13% low and 23% (31 cases, and 1 with no value). Over amorphous materials of all sorts, they were 1% high and 2% for 50 bond lengths, and 1% high and 13% for 53 coordination numbers. No formation energy or thermal conductivity was compared.", "properties": {"density": {"bar": "met", "least_change_taken_as_resolved": "12%"}, "Young's modulus": {"bar": "missed, with an error in a change of 21% (23% among films), against a bar of 11% and 64% for predicting no change", "least_change_taken_as_resolved": "26%"}, "refractive index": {"bar": "missed, with an error in a change of 4.1% among films, against a bar of 3.5% and 19% for predicting no change", "least_change_taken_as_resolved": "7%"}, "dielectric constant κ": {"bar": "missed, with an error in a change of 37% (45% among films), against a bar of 15% and 90% for predicting no change", "least_change_taken_as_resolved": "57%"}, "Tauc gap": {"bar": "missed, with an error in a change of 23%, against a bar of 9% and 39% for predicting no change", "least_change_taken_as_resolved": "26%"}, "mean bond length": {"bar": "missed, with an error in a change of 2.7% among films, against a bar of 2% and 22% for predicting no change", "least_change_taken_as_resolved": "4%"}, "mean coordination number": {"bar": "missed, with an error in a change of 13% (15% among films), against a bar of 10% and 69% for predicting no change", "least_change_taken_as_resolved": "17%"}}}, "density_g_per_cm3": {"mean": 7.7, "standard_error": 0.11, "cells": 6}, "youngs_modulus_gpa": {"mean": 135.027, "standard_error": 6.061, "cells": 6}, "refractive_index": {"mean": 2.038, "standard_error": 0.017, "cells": 4}, "static_dielectric_constant": {"mean": 15.067, "standard_error": 0.78, "cells": 4}, "tauc_gap_ev": {"mean": 4.33, "standard_error": 0.023, "cells": 4}, "mean_coordination": {"mean": 5.597, "standard_error": 0.083, "cells": 6}, "mean_bond_length_angstrom": {"mean": 2.024, "standard_error": 0.007, "cells": 6}, "formation_energy_ev_per_atom": {"mean": -3.096, "standard_error": 0.005, "cells": 6}, "reuss_lower_bound_on_youngs_modulus_gpa": 116.606, "neighbours": {"Hf": {"N": {"number": 1.224, "median_distance_angstrom": 2.125}, "O": {"number": 4.949, "median_distance_angstrom": 2.115}}, "N": {"Hf": {"number": 2.653, "median_distance_angstrom": 2.125}, "Si": {"number": 0.875, "median_distance_angstrom": 1.708}}, "O": {"Hf": {"number": 2.383, "median_distance_angstrom": 2.115}, "Si": {"number": 0.565, "median_distance_angstrom": 1.646}}, "Si": {"N": {"number": 1.05, "median_distance_angstrom": 1.708}, "O": {"number": 3.05, "median_distance_angstrom": 1.646}}}, "spectrum": {"note": "Near and below the gap it includes the defect states that so fast a quench leaves.", "photon_energy_ev": [3.3, 3.8, 4.3, 4.8, 5.3, 5.8, 6.3, 6.8, 7.3], "epsilon_2": [0.0, 0.0, 0.024, 0.194, 0.788, 1.424, 2.333, 3.05, 3.811]}, "notes_on_the_results": {"remarks": ["HSE06's highest filled and lowest empty levels at Γ, which may be a defect's, lie 4.16, 4.27, 4.13, 4.50 eV apart in the cells. It puts the six levels on each side of the gap 0.93 eV further apart, on average, than r²SCAN does.", "Tauc's line is fitted to the cells' mean r²SCAN spectrum of independent electrons, raised by that much, where α is 30,000 to 200,000 cm⁻¹. α first reaches 10,000 cm⁻¹ at 4.60 eV and 100,000 cm⁻¹ at 5.40 eV.", "The cells' own indices are 2.068, 2.058, 2.037, 1.991, and those cells' mean density is 7.575 g/cm³."]}, "run_times": ["melt and quench on the learned potential PET-MAD-S 1.6 (with VASP's single points, to correct its pressure), 6 runs (102 atoms): 6,041 to 6,785 s each on 4 vCPUs (AMD EPYC).", "r²SCAN+rVV10 relaxation in VASP, 6 runs (102 atoms): 452 to 804 s each on 16 vCPUs (AMD EPYC, Intel Xeon).", "r²SCAN response to a field in VASP, 4 runs (102 atoms): 823 to 1,885 s each on 16 vCPUs (AMD EPYC, Intel Xeon).", "r²SCAN+rVV10 force constants in VASP, 4 runs (102 atoms): 500 to 725 s each on 16 vCPUs (AMD EPYC, Intel Xeon).", "r²SCAN+rVV10 elastic constants in VASP, 6 runs (102 atoms): 852 to 1,922 s each on 16 vCPUs (AMD EPYC).", "HSE06 levels in VASP, 4 runs (102 atoms): 266 to 299 s each on 16 vCPUs (AMD EPYC).", "r²SCAN optical spectrum in VASP, 4 runs (102 atoms): 522 to 817 s each on 16 vCPUs (AMD EPYC)."]}